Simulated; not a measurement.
{"formula": "VPt2", "space_group": "Immm", "property": "magnetic moments under pressure", "method": {"name": "r²SCAN, from cells of slightly less and more volume with the shape and atoms relaxed, at 0 K", "program": "dft", "known_error": "In our tests of r²SCAN on three strongly magnetic metals, the net moment's fall with pressure was within 12% of the measured one in two of them, but three times too small in YFe₂, and in 29 crystals whose d ln m/d ln V was 1 or more, another meta-GGA found no magnetic order in half, and typically differed by a factor of two in the rest."}, "notes": ["r²SCAN can give V, Cr or Mn moments that are too large, or that the real metal lacks, and may then make it far too soft. In one test, on ten metals in which a third or more of the atoms were of those elements and had at least 1 μB, three bulk moduli were 24 to 43% below the measured ones, and the rest within 18%.", "The values leave out spin–orbit coupling."], "caution": "The crystal's structure or ground state is in some doubt; see the notes after the results.", "structure": {"cell": {"a": 2.728, "b": 3.827, "c": 8.36}, "sites": [["V", "2a", 0, 0, 0], ["Pt", "4i", 0, 0, 0.3382]], "relaxed_in": "r²SCAN", "starting_structure": "a measured one from the Crystallography Open Database"}, "values": {"log_moment_slope_with_log_volume": 4.57, "hydrostatic_bulk_modulus_GPa": 238}, "ground_state": {"method": "r²SCAN", "program": "dft", "energy_above_hull_meV_per_atom": 0, "magnetic_order": "antiferromagnetic"}, "notes_on_the_results": {"notes": ["With 2% less and more volume (steps of 0.02 in ln V), and the shape and atoms relaxed, in the same magnetic order, the pressure changes by +5.01 and −4.50 GPa, which is a bulk modulus of 238 GPa. Each 1% of volume changes a by 0.34%, b by 0.32% and c by 0.34%.", "The integral of the spin density's size, which is 0.46 μB per atom, changes by −9.24% when squeezed and by +9.05% when stretched, so d ln m/d ln V is 4.57.", "The remaining notes are on the crystal's structure and ground state.", "Only some starts reach its moments, and DFT often gives such a metal moments that the real one lacks, so this one's may not be real."]}, "run_times": {"this_property": ["r²SCAN relaxation in a fixed cell, 9 runs (6 atoms, 972 k-points, spin-polarised): from 35 s (1 step) to 67 s (3 steps) on 16 vCPUs, summing to 8.1 min."]}}